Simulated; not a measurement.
{"formula": "NbOF3", "space_group": "P2_12_12_1", "property": "electronic permittivity and Born charges", "method": {"name": "HSE06 perturbation theory, with the ions held, on the structure from r²SCAN", "program": "dft", "known_error": "In our tests of HSE06 on 19 crystals without moments, the electronic permittivity was typically 2% from the measured one, and at worst 35% too low."}, "notes": ["The indices and the reflectance, at normal incidence, hold well below the gap and above the vibrations, and the polarisability is by Clausius and Mossotti's relation. A single permittivity is a mean over directions, and the single index and the reflectance follow from the mean electronic permittivity. The principal indices are listed lowest first, and the birefringence is their spread.", "Tensors have x along a and y in the plane of a and b, and a Born tensor is that of the atom at its site's listed position, with a row for each direction of the field. An element's sites are numbered in the structure's order.", "The structure's stability wasn't tested in HSE06.", "The remaining notes are on the crystal's structure and ground state.", "In a wide-gap oxide of Ti, V, Nb, Ta, Mo or W, the gap in r²SCAN is typically 0 to 15% below the measured edge of absorption, by our tests."], "values": {"electronic_permittivity": 2.94, "refractive_index": 1.71, "principal_refractive_indices": [1.645, 1.691, 1.801], "birefringence": 0.156, "reflectance_below_the_gap": 0.069, "electronic_polarisability_Å3_per_formula_unit": 6.23, "electronic_permittivity_tensor": [[2.71, 0, 0], [0, 3.25, 0], [0, 0, 2.86]], "born_charges_e": [{"site": "Nb", "mean": 6.03, "tensor": [[5.49, -0.11, -0.31], [0.01, 6.66, -0.11], [-0.48, 0.13, 5.94]]}, {"site": "O", "mean": -2.43, "tensor": [[-1.38, 1.07, 0.74], [1.62, -3.92, -2.19], [0.84, -1.6, -1.97]]}, {"site": "F1", "mean": -1.06, "tensor": [[-1.8, -0.16, 0.62], [-0.19, -0.64, 0.15], [0.35, 0.1, -0.75]]}, {"site": "F2", "mean": -1.45, "tensor": [[-1.51, -0.55, -0.89], [-0.57, -1.05, -0.52], [-1.12, -0.63, -1.78]]}, {"site": "F3", "mean": -1.09, "tensor": [[-0.79, 0.41, -0.49], [0.34, -1.05, 0.6], [-0.46, 0.7, -1.44]]}]}, "structure": {"cell": {"a": 4.983, "b": 5.74, "c": 9.299}, "sites": [["Nb", "4a", 0.1484, 0.0887, 0.1433], ["O", "4a", 0.0149, 0.38, 0.2425], ["F", "4a", 0.027, 0.8749, 0.7385], ["F", "4a", 0.1473, 0.6592, 0.4954], ["F", "4a", 0.2119, 0.1161, 0.5071]], "relaxed_in": "r²SCAN", "starting_structure": "a calculated one from the Materials Project"}, "ground_state": {"method": "r²SCAN", "program": "dft", "energy_above_hull_meV_per_atom": 0, "magnetic_order": "none"}, "run_times": {"this_property": ["HSE06 single point (20 atoms, 12 k-points): 11 s on 16 vCPUs (AMD EPYC).", "HSE06 DFPT permittivity and Born charges with their ground state (20 atoms, 12 k-points, further k-points of its own for the field's response): 45 s on 16 vCPUs (AMD EPYC).", "Together these used 15 vCPU-minutes."]}}